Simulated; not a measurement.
{"formula": "Lu2Sn2O7", "space_group": "Fd-3m", "property": "point defect", "of": {"defect": "Lu on Sn's site"}, "method": {"name": "r²SCAN supercell at one k-point, searched from several starting structures in PBEsol, corrected for its size, and set against HSE06's band edges", "program": "VASP 6.6.1, with our DFT code for the band edges and the permittivity, and pydefect 0.10.1 for the correction", "known_error": "This sort of defect wasn't checked systematically, but donors' levels deeper than 0.1 eV were 0.4 eV from measured ones on average, and anion vacancies' 0.6 eV, and localised holes were up to 0.8 eV too deep; formation energies were 0.5 eV off for Schottky and Frenkel pairs, nearly all in halides, and a like calculation of neutral oxygen vacancies was 0.8 eV off."}, "notes": ["The remaining notes are on the crystal's structure and ground state.", "The gap in r²SCAN is typically 20 to 30% too narrow, by our tests."], "caution": "Some of these results are doubtful; see the notes after them.", "values": {"host_band_gap_eV": 4.42, "stable_charges": [0, -1], "further_charges_may_be_stable": true, "transition_levels": [{"charges": "0/-1", "above_valence_band_eV": null, "below_conduction_band_eV": null}], "formation_energy_with_fermi_level_at_valence_band_top_eV": {"+1": 2.31, "0": null, "-1": 3.37}, "formation_energy_with_fermi_level_in_mid_gap_eV": 1.16, "growth_for_these_energies": {"favours_the_defect": "most", "chemical_potentials_from_elements_at_0_K_eV": {"Lu": -8.0, "Sn": -3.51}, "in_equilibrium_with": ["O₂ gas at 1000 K and 1 bar", "solid Lu₂O₃ from the Materials Project"]}, "opposite_growth": {"chemical_potentials_from_elements_at_0_K_eV": {"Lu": -5.55, "Sn": 0.0}, "in_equilibrium_with": ["elemental Sn", "solid SnO₂ from the Materials Project"], "adds_to_formation_energy_eV": 1.05}, "unpaired_electrons": {"0": 1, "-1": 0}}, "structure": {"origin_choice": 2, "cell": {"a": 10.3}, "sites": [["Lu", "16c", 0, 0, 0], ["Sn", "16d", 0.5, 0.5, 0.5], ["O", "8a", 0.125, 0.125, 0.125], ["O", "48f", 0.4098, 0.125, 0.125]], "relaxed_in": "r²SCAN", "starting_structure": "a calculated one from the Materials Project"}, "ground_state": {"method": "r²SCAN", "program": "our DFT code", "energy_above_hull_meV_per_atom": 0, "magnetic_order": "none"}, "notes_on_the_results": {"notes": ["Charges from +3 to −1 were calculated, in a supercell of 88 atoms whose images lie 10.3 Å apart. There, at one mean-value k-point, away from Γ, VASP relaxed 17 defect structures with PBEsol, and then, with r²SCAN, the best at each charge that the defect held. A relaxation stops, often at its first step in the second functional, once it is predicted to gain under 4 meV more in the first or 8 meV in the second, and that gain is counted. One that runs out of steps may have up to 50 meV left. The size correction (after Kumagai and Oba) uses a static permittivity of 21.", "Aligned by the mean electrostatic potential, HSE06's valence-band top lies 0.72 eV below r²SCAN's, and its conduction-band bottom 0.21 eV above r²SCAN's, whose gap is 3.49 eV with the supercell's settings. These values leave out spin–orbit coupling, which narrows the ground state's gap by 0.02 eV. Unless it is said below, a deep level stays put while those edges move, so its depth changes by that edge's shift.", "It isn't known whether the defect can turn positive.", "At a charge of −1, it has 6 O at 2.16 Å, where Sn had 6 O at 2.04 Å. At a charge of 0 the defect has the localised hole. 57% of its orbital is on one Lu. The Lu's 6 bonds to O, of 2.16 Å, shorten by 0.05 Å.", "At a charge of +1 it or the atoms near it can rearrange, but the best such structure that was found misses being stable by 0.15 eV where it comes nearest: it has 6 O at 2.07 to 2.22 Å, where Sn had 6 O at 2.04 Å, and lies 0.3 Å off the site, and two O have formed a bond of 1.56 Å.", "The following capture's numbers are only for information, and aren't settled, since the energy of one of its two charges isn't. At a charge of 0 the defect can capture an electron from the conduction-band bottom, which frees 3.21 eV. The atoms then move, by 1.4 amu^½ Å in mass-weighted distance, and give 0.70 eV to phonons, so the emission peaks at 2.51 eV. Of that relaxation, 0.36 eV is the correction for the cell's size, mostly for the ions' polarisation beyond it. The motion and its forces are only those within the cell. By the forces that set off that motion, the phonons' mean energy is 75 meV, and so the Huang–Rhys factor is 9.2. That makes the band 0.54 eV wide at half its height in the cold, and 0.57 eV at 300 K. The two states' parabolas cross 2.3 eV up, which is the classical barrier to capture without light. Any error in HSE06's gap passes into these energies.", "These further numbers aren't settled. A state at a charge of +2 isn't counted, since this method can't put a further, loosely held hole on the same footing as the trapped first one. If it is counted, then by r²SCAN's own states, at +3, +2, +1, 0 and −1, without the trapped one, (+2/+1) lies 0.19 eV above the valence-band top. A carrier in a wide orbital is counted from its band edge there, and moves with it from r²SCAN to HSE06. The energy of so spread a hole depends on the cell. At its one k-point, the perfect crystal's highest filled level lies 0.08 eV below the valence-band top.", "At a charge of 0 the hole settles on Lu, whose 4f levels r²SCAN puts too high, so that charge's energy and levels aren't settled.", "These numbers aren't settled, and are only for information. With the Fermi level at the valence-band top, the formation energy came out at 2.16 eV at a charge of 0. A localised carrier's energy is from an orbital of the distorted cell without it, and moves with its band edge from r²SCAN to HSE06. Counted from the valence-band top, the runs put the level (0/−1) at 1.21 eV.", "O₂ is taken as no richer than at 1000 K and 1 bar, and all else is at 0 K. With the Fermi level less than 1.05 eV below the conduction-band bottom its energy is below zero, so it would form until it had pushed the Fermi level back.", "Only the nearest neighbours are listed, so longer bonds may be left out. HSE06 often makes so wide a gap too narrow, by a few tenths of an eV or, in the widest, by over 2 eV, so levels may lie further from one edge or both than is given, and one just inside the true gap may be missed. The edges' error also passes into the formation energies of charged states, and of those with a shallow or localised carrier."]}, "run_times": {"this_property": ["Our DFT code, r²SCAN single point (22 atoms, 4×4×4 k-mesh): 11 s on 4 vCPUs (AMD EPYC).", "Our DFT code, HSE06 single point (22 atoms, 3×3×3 k-mesh): 21 s on 16 vCPUs (AMD EPYC).", "Our DFT code, r²SCAN single point with band energies (22 atoms, 4×4×4 k-mesh, bands at 4 k-points): 11 s on 4 vCPUs (AMD EPYC).", "Our DFT code, r²SCAN DFPT Γ-point phonons, permittivity and Born charges with their ground state (22 atoms, 4×4×4 k-mesh, further k-points of its own for the field's response): 65 s on 16 vCPUs (AMD EPYC).", "pydefect, finite-size charge corrections, 24 runs: 2 to 6 s each on 4 vCPUs, summing to 70 s.", "Its runs, timed or not, include those on the perfect crystal, and any on an element, but not those behind its hull of competing phases."]}}